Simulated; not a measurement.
{"formula": "Sc6FeS2", "space_group": "P-62m", "property": "relaxed structure and formation energy", "method": {"name": "r²SCAN", "program": "dft", "known_error": "On magnetic metals in our tests, it missed measured formation enthalpies by 0.08 eV per atom and volumes by 2% on average. Its competing phases and elements may have used any of our builds. Put on one zero, their energies agreed within 0.13 meV per atom in nine of ten, but about one magnetic run in fifty ended in another state."}, "notes": ["A learned potential took the relaxation's first steps, and DFT finished it. No distortion of lower symmetry was looked for, except any that an order of spins or orbitals brings, so the crystal may be unstable against one.", "The hull is built from a list of measured and predicted phases of these elements, in the same method. Most of those were relaxed by a learned potential and then loosely by DFT, which in a few left the potential's cell as it was.", "In our tests the cohesive energies of 22 transition metals missed by 0.4 eV per atom on average, and a compound carries its elements' errors in proportion.", "The states at the Fermi level are averaged over about 0.1 eV.", "A label such as Sc1 counts that element's sites, in the structure's order.", "Our list of phases has no other structure of this formula, so none was compared.", "r²SCAN can give a metal moments that are too large, or that the real one lacks, and can choose the wrong order."], "values": {"formation_energy_eV_per_atom": -0.817, "energy_above_hull_meV_per_atom": 154, "cohesive_energy_eV_per_atom": 4.68, "band_gap_eV": 0.0, "states_at_fermi_level_per_eV_per_atom": 0.84, "unenhanced_sommerfeld_coefficient_mJ_per_K2_per_mol_of_atoms": 1.99, "density_g_per_cm3": 3.85, "volume_Å3_per_atom": 18.66, "magnetic_order": "ferromagnetic", "kind_of_order_is_decided_in_this_method": true, "net_moment_μB_per_formula_unit": 1.85, "dimensions_of_bonding": 3, "is_polar": false, "nearest_neighbours_Å": {"Sc–Fe": 2.59, "Sc–S": 2.77}, "neighbours": {"Sc1": "4 S at 2.88 Å, 1 Fe at 2.93 Å and 8 Sc (2 at 3.11, 4 at 3.16 and 2 at 3.70 Å)", "Sc2": "2 Fe at 2.59 Å, 2 S at 2.77 Å and 10 Sc (8 at 3.11 to 3.16 and 2 at 3.70 Å)", "Fe": "9 Sc (6 at 2.59 and 3 at 2.93 Å) [tricapped trigonal prism]", "S": "9 Sc (3 at 2.77 and 6 at 2.88 Å)"}, "shortest_distances_of_other_pairs_Å": {"Fe–Fe": 3.7}, "lowest_mixture_of_other_formulas": [{"formula": "ScS", "space_group": "P6_3/mmc", "share_of_atoms": 0.444, "formation_energy_eV_per_atom": -2.123, "structure_is_by_analogy": true}, {"formula": "Sc", "share_of_atoms": 0.389}, {"formula": "ScFe2", "space_group": "Fd-3m", "share_of_atoms": 0.167, "formation_energy_eV_per_atom": -0.164, "structure_is_from": "the Materials Project"}], "energy_above_that_mixture_meV_per_atom": 154}, "structure": {"cell": {"a": 7.241, "c": 3.7}, "sites": [["Sc", "3f", 0.4047, 0, 0], ["Sc", "3g", 0.7502, 0, 0.5], ["Fe", "1a", 0, 0, 0], ["S", "2d", "1/3", "2/3", 0.5]], "relaxed_in": "r²SCAN", "before_relaxation": {"source": "a calculated one from the Alexandria database", "space_group": "P-62m", "cell": {"a": 7.233, "c": 3.654}, "sites": [["Sc", "3f", 0.4041, 0, 0], ["Sc", "3g", 0.7521, 0, 0.5], ["Fe", "1a", 0, 0, 0], ["S", "2d", "1/3", "2/3", 0.5]]}}, "notes_on_the_results": {"notes": ["Through its 4 S, Sc1 shares edges with 8 Sc, and corners with 16 Sc (Sc–S–Sc 68 to 140°). Through its 2 S, Sc2 shares edges with 2 Sc, and corners with 12 Sc (Sc–S–Sc 68 to 140°). That count leaves out Fe.", "The formation energy is relative to hcp Sc (ferromagnetic in r²SCAN, unlike the real metal; the moments lower that metal by about 40 meV per Sc atom), ferromagnetic bcc Fe and orthorhombic S₈.", "The relaxed crystal is itself among the listed phases, one built by analogy with a form of Sc₆FeTe₂."]}, "run_times": {"relaxation_and_ground_state": ["The learned potential PET-OMat, first guess at the structure, which DFT may not use (9 atoms): 8 s on 4 vCPUs (AMD EPYC).", "r²SCAN single point, 10 runs (9 atoms): from 35 s (396 k-points, light settings) to 1.7 min (637 k-points, spin-polarised) on 4 vCPUs (Intel Xeon), summing to 11 min.", "r²SCAN single point, 11 runs (spin-polarised): from 17 s (18 atoms, 180 k-points, light settings) to 5.0 min (36 atoms, 144 k-points, light settings) on 16 vCPUs, summing to 16 min.", "r²SCAN relaxation, 5 runs (spin-polarised): from 20 s (9 atoms, 270 k-points, 6 steps) to 2.7 min (36 atoms, 156 k-points, 4 steps) on 16 vCPUs (Intel Xeon), summing to 6.7 min.", "r²SCAN single point with band energies (9 atoms, 624 k-points, bands at 132 k-points, spin-polarised): 38 s on 16 vCPUs (Intel Xeon).", "Together these used 6.9 vCPU-hours."]}}